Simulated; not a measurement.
{"formula": "La3IrTe2", "space_group": "Fddd", "property": "band gap", "method": {"name": "HSE06, without phonons or spin–orbit coupling", "program": "dft", "known_error": "In our tests HSE06 closed several narrow gaps, of up to 0.3 eV, and an optical one of 0.75 eV. A zero can also be false where the real crystal has a lower symmetry."}, "notes": ["The calculation keeps the crystal's symmetry, so it could miss a gap that needs orbitals or charges to order, or atoms to pair."], "structure": {"origin_choice": 2, "cell": {"a": 8.997, "b": 12.964, "c": 26.07}, "sites": [["La", "16e", 0.3301, 0.125, 0.125], ["La", "32h", 0.0993, 0.3675, 0.2172], ["Ir", "16g", 0.125, 0.125, 0.0411], ["Te", "16g", 0.125, 0.125, 0.381], ["Te", "16g", 0.125, 0.125, 0.5473]], "relaxed_in": "r²SCAN+rVV10", "starting_structure": "a calculated one from the Alexandria database"}, "values": {"band_gap_eV": 0.0, "band_gap_with_spin_orbit_eV": null}, "ground_state": {"method": "r²SCAN+rVV10", "program": "dft", "energy_above_hull_meV_per_atom": 2, "band_gap_eV": 0.0, "band_gap_with_spin_orbit_eV": 0.0, "magnetic_order": "none"}, "notes_on_the_results": {"notes": ["HSE06 with spin–orbit coupling wasn't run, since so plain a metal would have no gap with it either."]}, "run_times": {"this_property": ["HSE06 single point with band energies (24 atoms, 15 k-points, bands at 9 k-points): 2.0 min on 32 vCPUs (Intel Xeon).", "HSE06 single point (24 atoms, 15 k-points): 83 s on 32 vCPUs (Intel Xeon).", "Together these used 1.8 vCPU-hours."]}}